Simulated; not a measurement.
{"formula": "BaNp2S4", "space_group": "Cmcm", "property": "band gap", "method": {"name": "HSE06, without phonons or spin–orbit coupling", "program": "dft", "known_error": "We have no test on such magnets, and in our tests on four magnetic dioxides of actinides HSE06 missed the measured gap by 0.3 eV on average."}, "notes": ["The least direct gap is taken within one spin.", "HSE06 with spin–orbit coupling isn't set up here for magnets.", "Spin–orbit coupling, which is left out, splits a partly filled f shell, and may change this gap markedly.", "Coordinates of k are in the reciprocal axes of the conventional cell.", "The remaining notes are on the crystal's structure and ground state.", "A partly filled 5f shell has several states in r²SCAN, and a calculation can end in one that is up to 0.1 eV per atom above the lowest, with another gap and another ranking of the magnetic orders.", "The ground state's moments on neptunium are the spins alone, without the orbital moments that spin–orbit coupling brings. The real moments on neptunium, and their order, may be quite different, or they may vanish.", "r²SCAN puts the filled 5f levels of neptunium too high and the empty ones too low, which can close a gap, and then makes its magnetic order unreliable.", "r²SCAN+rVV10 can give a metal moments that are too large, or that the real one lacks, and can choose the wrong order."], "caution": "The crystal's structure or ground state is in some doubt; see the notes after the results.", "structure": {"cell": {"a": 4.121, "b": 13.518, "c": 13.643}, "sites": [["Ba", "4c", 0, 0.1122, 0.25], ["Np", "8f", 0, 0.3672, 0.0661], ["S", "4a", 0, 0, 0], ["S", "4c", 0, 0.4442, 0.25], ["S", "8f", 0, 0.2659, 0.6131]], "relaxed_in": "r²SCAN+rVV10", "starting_structure": "a calculated one from the Alexandria database"}, "values": {"band_gap_eV": 0.42, "gap_type": "indirect", "valence_top_at": "Γ", "conduction_bottom_at": "zone-boundary point k = (0, 1, 0)", "least_direct_gap_eV": 0.55, "least_direct_gap_at": "zone-boundary point k = (0, 1, 0)", "band_gap_with_spin_orbit_eV": null}, "ground_state": {"method": "r²SCAN+rVV10", "program": "dft", "energy_above_hull_meV_per_atom": 26, "band_gap_eV": 0.0, "band_gap_with_spin_orbit_eV": 0.0, "magnetic_order": "ferromagnetic", "kind_of_order_is_decided_in_this_method": false}, "notes_on_the_results": {"notes": ["Both edges belong to the majority spin.", "The remaining notes are on the crystal's structure and ground state.", "The magnetic order is undecided, since the lowest states are too close to rank with confidence.", "The ground state's bands, in r²SCAN+rVV10, touch or overlap only slightly, and that functional can close a real gap.", "Spin–orbit coupling takes the ground state's density of states at the Fermi level from 0.07 to 0.15 per eV per atom."]}, "run_times": {"this_property": ["HSE06 single point with band energies, 2 runs (14 atoms, 40 k-points, spin-polarised): 21 min (bands at 6 k-points) and 26 min (bands at 4 k-points) on 16 vCPUs (Intel Xeon).", "HSE06 single point with band energies (14 atoms, 40 k-points, bands at 6 k-points, spin-polarised): 11 min on 32 vCPUs (Intel Xeon).", "PBEsol+U single point, 2 runs (14 atoms, 12 k-points, spin-polarised): 41 s to 6.8 min each on 4 vCPUs (Intel Xeon).", "PBEsol+U search for the lowest filling of the orbitals (14 atoms, 12 k-points, spin-polarised, light settings): 5.5 min on 4 vCPUs (Intel Xeon).", "Together these used 19 vCPU-hours."]}}